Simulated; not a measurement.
{"molecule": "Se(NEtMe)(OH)", "what": "The cross section and rate for the ionisation of (ethylmethylamido)(hydroxo)selenium by electrons, with its polarisability, in the gas", "formula": "C3H9NOSe", "ligands": {"NEtMe": "ethylmethylamido", "OH": "hydroxo"}, "about": "Each species is calculated as one molecule in vacuum, in its lowest form found. Molecules are chosen to fill series, and some have never been made.", "series": ["The ions of M(NEtMe)(OH), in the gas", "The ions of Se(OH)X, in the gas", "The ions of Se(NEtMe)X, in the gas", "The ions of Se(NEtMe)₂₋ₙ(OH)ₙ, in the gas"], "method": {"structure": "The lowest form found of the neutral, a singlet, from starts that the learned potential OrbMol-v2 proposed. It was relaxed in ωB97X-D3(BJ), in PySCF.", "cross_section": "The binary-encounter-Bethe (BEB) model of Kim and Rudd (Phys. Rev. A 50, 3954), a formula with no fitted constant, on the binding and kinetic energies of Hartree–Fock orbitals from PySCF 2.15.1. Those are in def2-TZVP. The level with the largest share (93%) of the orbital that ωB97X-D3(BJ)'s ion lacks is moved to ωB97M-V's vertical ionisation energy, as is any that lies above that, and the others keep Hartree–Fock's energies, which are often too deep. The rates depend strongly on those levels, so they're rougher than the peak. It's the total over all the ions that a collision gives, but leaves out excitation followed by autoionisation. Orbitals of like energies are listed together. Atoms beyond Ne have that basis uncontracted, and SBKJC core potentials, after Huo and Kim (Chem. Phys. Lett. 319, 576). Ionisation from those cores is left out.", "on_G₀W₀'s_levels": "The same sum, on ωB97X-D3(BJ)'s orbitals in that basis, with their binding energies from PySCF's G₀W₀ (density-fitted, by analytic continuation), and with no level moved. Each estimates a band of the photoelectron spectrum, without spin–orbit coupling, though beyond about 20 eV a real band often breaks up into satellites. Levels that DFT puts deeper than 40 eV only keep DFT's energies, and are marked so. A level's make-up is Löwdin's, in the free atoms' orbitals.", "dipole_and_polarisability": "ωB97M-V without its VV10 term, in PySCF, with all electrons in x2c-TZVPPall and diffuse functions. The polarisability is the electronic part alone, from the dipole in small static fields."}, "checks_against_measurements": ["On 13 measured peak cross sections of main-group molecules (etchants, CO2 and halides of Si, Ga, Ge and Sn), BEB on Hartree–Fock's levels is off by a mean of 1.54 Å² (20.6%), and it misses the limits that were set beforehand (20% in values, 50% in their differences, and 85% of those with the right sign). Its mean signed error is -9.8%, and its largest is 3.71 Å². Its differences between related molecules are 38% off, and 10 of the 11 that are clearly not zero have the right sign. On those 13, BEB on G₀W₀'s levels is off by 22.7%, and misses the limits too. On 7 more (alcohols, oxides of nitrogen and C2H2), which are too few to judge, the two are off by 12.5% and 20.6%, or 16.1% and 19.5% with a rough value for SiMe4.", "The rates, and the cross sections away from the peak, aren't checked.", "On 240 measured photoelectron bands up to 20 eV, of 50 small closed-shell molecules with no metal (matched in order), G₀W₀ is off by a mean of 0.24 eV (1.6%) and at most 1.0 eV, which passes the limit of 3% that was set beforehand. On 58 measured first bands of closed shells, many with heavy atoms, G₀W₀ is off by a mean of 0.15 eV (1.3%) and at most 0.5 eV, which passes the limit of 3% that was set beforehand. Radicals' aren't checked.", "On 16 measured polarisabilities (of hydrides, halides, three metallocenes and OsO4), ωB97M-V is off by a mean of 0.31 Å³ (3.6%), which passes the limit of 6% that was set beforehand, as do its trends. It had no case like this one, so this counts as unchecked."], "vertical_ionisation_energy_eV": {"ωB97M-V": 8.56, "PBE0-D3(BJ)": 8.41, "r²SCAN-D4": 8.27, "B2GP-PLYP-D3(BJ)": 8.51, "CCSD(T)": 8.59}, "Hartree–Fock_orbitals_[binding_eV,kinetic_eV,electrons]": [[9.1, 22.7, 2, "moved to the ionisation energy"], [10.3, 45.4, 2], [12.1, 41.3, 2], [13.3, 31.1, 2], [14.0, 31.6, 2], [14.3, 46.7, 2], [14.5, 41.9, 2], [15.0, 28.3, 2], [15.5, 35.4, 2], [16.5, 32.0, 2], [17.1, 37.1, 2], [17.5, 28.5, 2], [18.3, 39.9, 2], [21.2, 35.9, 2], [24.0, 33.0, 2], [25.7, 30.9, 2], [27.6, 36.4, 2], [33.3, 46.2, 2], [36.3, 67.1, 2], [306.0, 435.9, 6], [423.9, 601.9, 2], [559.7, 794.5, 2]], "BEB_cross_section_Å²": {"10 eV": 0.342, "12 eV": 0.977, "15 eV": 2.27, "20 eV": 5.46, "30 eV": 10.4, "50 eV": 14.6, "70 eV": 15.6, "100 eV": 15.3, "200 eV": 12.2, "500 eV": 7.17, "1000 eV": 4.35}, "its_peak": {"eV": 76, "Å²": 15.6}, "BEB_rate_coefficient_for_Maxwellian_electrons_m³_per_s": {"kT = 2 eV": {"value": 5.1e-16, "with_the_methods'_highest_and_lowest_ionisation_energies": [5.1e-16, 6e-16]}, "kT = 3 eV": {"value": 3.5e-15, "with_the_methods'_highest_and_lowest_ionisation_energies": [3.5e-15, 3.9e-15]}, "kT = 5 eV": {"value": 2.1e-14, "with_the_methods'_highest_and_lowest_ionisation_energies": [2.1e-14, 2.2e-14]}, "kT = 10 eV": {"value": 1.1e-13, "with_the_methods'_highest_and_lowest_ionisation_energies": [1.1e-13, 1.1e-13]}}, "on_G₀W₀'s_levels": {"G₀W₀_levels_[binding_eV,kinetic_eV,electrons,make-up]": [[8.7, 25.4, 2, "83% Se 4p"], [9.2, 46.2, 2, "60% N 2p"], [11.1, 50.7, 2, "52% O 2p"], [12.6, 32.0, 2, "48% C 2p, 42% H 1s"], [12.8, 43.3, 2, "52% O 2p, 20% Se 4p"], [13.2, 34.4, 2, "42% C 2p, 28% H 1s"], [13.4, 38.4, 2, "46% C 2p"], [14.1, 29.1, 2, "61% C 2p, 34% H 1s"], [14.3, 36.1, 2, "41% C 2p, 20% H 1s"], [15.3, 31.4, 2, "48% C 2p, 21% N 2p"], [15.7, 38.1, 2, "32% C 2p, 26% O 2p"], [16.2, 29.1, 2, "48% C 2p, 20% H 1s"], [16.9, 37.5, 2, "30% O 2p, 24% C 2p"], [19.2, 37.3, 2, "28% H 1s, 22% C 2p"], [21.4, 35.8, 2, "29% C 2s, 24% H 1s"], [22.8, 30.6, 2, "30% Se 4s, 23% C 2s"], [24.2, 36.9, 2, "51% C 2s, 24% H 1s"], [28.4, 48.0, 2, "43% N 2s, 21% C 2s"], [30.9, 64.8, 2, "65% O 2s"], [280.0, 435.5, 6, "99% C 1s", "DFT's"], [392.8, 601.4, 2, "100% N 1s", "DFT's"], [523.1, 793.9, 2, "100% O 1s", "DFT's"]], "BEB_cross_section_Å²": {"10 eV": 0.389, "12 eV": 1.15, "15 eV": 2.87, "20 eV": 6.66, "30 eV": 12.2, "50 eV": 16.7, "70 eV": 17.6, "100 eV": 17.1, "200 eV": 13.5, "500 eV": 7.91, "1000 eV": 4.79}, "its_peak": {"eV": 73, "Å²": 17.6}, "BEB_rate_coefficient_for_Maxwellian_electrons_m³_per_s": {"kT = 2 eV": 6.1e-16, "kT = 3 eV": 4.2e-15, "kT = 5 eV": 2.5e-14, "kT = 10 eV": 1.2e-13}, "agreement": "Its first level, at 8.66 eV, is 1% above ωB97M-V's vertical ionisation energy. Its peak is 13% above that on Hartree–Fock's levels, and its rate at kT = 3 eV is 20% above theirs."}, "in_ωB97M-V": {"dipole_moment_D": 1.93, "mean_polarisability_Å³": 11.9}, "atoms_in_ωB97X-D3(BJ)_Å": "Se 0.000 0.000 0.000; C -1.365 2.968 -1.335; C -0.929 2.634 0.090; N -1.171 1.249 0.503; C -2.570 0.866 0.637; H -0.840 2.326 -2.059; H -2.448 2.825 -1.473; H -1.136 4.020 -1.566; H -1.453 3.286 0.812; H 0.148 2.825 0.207; H -2.634 -0.111 1.135; H -3.094 1.611 1.258; H -3.095 0.799 -0.334; O -0.360 -0.282 -1.761; H -1.012 -0.992 -1.808", "run_times": ["ωB97X-D3(BJ) relaxations of a neutral species, with its vibrations, and its single points in four functionals and with spin–orbit coupling, and its ions at that structure, its Hartree–Fock orbitals and its dipole in small fields, in PySCF (15 atoms): 405 s on 8 vCPUs (AMD EPYC).", "ωB97X-D3(BJ) single points of a neutral and its cation, with the neutral's Hartree–Fock orbitals and G0W0 levels, in PySCF (15 atoms): 127 s on 4 vCPUs (AMD EPYC)."]}